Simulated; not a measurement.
{"formula": "Li3Ce3HfS8", "space_group": "R-3m", "property": "effective masses", "method": {"name": "r²SCAN without spin–orbit coupling or phonons, as the bare bands' conductivity masses, averaged over each edge's carriers at 300 K", "program": "The DFT code and BoltzTraP2 26.3.1", "known_error": "We have no test on magnets or on bands as narrow as its holes', whose masses depend strongly on the functional, and whose real carriers often hop as small polarons."}, "notes": ["A carrier's mass is the harmonic mean over directions.", "The distance to the next band is the least at one k-point, among the states within 0.1 eV of the edge.", "The masses are averaged over magnetic domains.", "The moments are held in their order, which a real crystal may have lost at 300 K. Another order, even of nearly the same energy, can halve or double a heavy mass.", "Values are capped at 50 mₑ. A heavier mass is only rough, and the interpolation's noise can make it far too light.", "The remaining notes are on the crystal's structure and ground state.", "r²SCAN leaves the 4f electron of trivalent Ce at the Fermi level, which can make an insulator a metal. A partly filled 4f shell has several states in r²SCAN, and a calculation can end in one that is up to 0.1 eV per atom above the lowest.", "Beside the open 4f shell of trivalent Ce, Eu or Yb, the gap in r²SCAN usually opens at the 4f levels, and was 4 to 8 times too narrow in our tests on five oxides.", "r²SCAN can choose the wrong magnetic order, or give one to a crystal that really has none."], "caution": "Some of these results are doubtful; see the notes after them.", "structure": {"cell": {"a": 8.089, "c": 18.316}, "sites": [["Li", "9d", 0.5, 0, 0.5], ["Ce", "9e", 0.5, 0, 0], ["Hf", "3a", 0, 0, 0], ["S", "6c", 0, 0, 0.2478], ["S", "18h", 0.1506, 0.8494, 0.0804]], "relaxed_in": "r²SCAN", "starting_structure": "a calculated one from the Alexandria database"}, "values": {"electron_mass_mₑ": 0.75, "electron_masses_by_direction_mₑ": {"in the ab plane": 0.61, "along c": 1.4}, "electron_density_of_states_mass_mₑ": 0.75, "effective_density_of_conduction_states_at_300_K_per_cm3": 1.6e+19, "distance_to_the_next_conduction_band_of_its_spin_eV": 0.25, "hole_mass_mₑ": "over 50", "hole_masses_by_direction_mₑ": {"in the ab plane": "over 50", "along c": "over 50"}, "hole_density_of_states_mass_mₑ": 25, "effective_density_of_valence_states_at_300_K_per_cm3": 3.2e+21, "distance_to_the_next_valence_band_of_its_spin_eV": 0.02}, "ground_state": {"method": "r²SCAN", "program": "dft", "energy_above_hull_meV_per_atom": 47, "magnetic_order": "antiferromagnetic", "kind_of_order_is_decided_in_this_method": false}, "notes_on_the_results": {"notes": ["Holes: 1600 mₑ in the ab plane and 970 along c, with a harmonic mean of 1300. Their density-of-states mass, with all bands and valleys, is 25.3 mₑ. At the edge's own wavevector, the next band of its spin lies 0.04 eV lower. Among the states within 0.1 eV of the edge, that vertical distance falls to about 0.02 eV.", "HSE06 puts a band edge in another valley, so the masses may differ from these.", "The gap of these bands, 0.51 eV, is well under HSE06's, 2.50, so their edges may be other states than the real ones, or have other shapes.", "The conduction band may be cerium's 4f, which r²SCAN misplaces.", "The magnetic cell is twice as large as the crystal's primitive cell. That folds the bands, so the next band can be the same one, brought from another wavevector.", "The remaining notes are on the crystal's structure and ground state.", "The magnetic order is undecided, since the lowest states are too close to rank with confidence.", "The magnetic order is in doubt, since the runs that ranked the orders may have filled the orbitals differently."]}, "run_times": {"this_property": ["r²SCAN single point with band energies, 5 runs (30 atoms, 64 k-points, spin-polarised): from 8.3 min (bands at 24 k-points) to 22 min (bands at 320 k-points) on 16 vCPUs (Intel Xeon), summing to 68 min.", "BoltzTraP2, band interpolation and Boltzmann transport (30 atoms, 16 bands, 211 irreducible k-points): 6 s on 4 vCPUs (AMD EPYC).", "Together these used 18 vCPU-hours."]}}